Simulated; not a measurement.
{"formula": "LaTi2Al20", "space_group": "Fd-3m", "property": "sound speeds, the Debye temperature, and rough estimates of the thermal conductivity", "method": {"name": "Christoffel's equation for sound, starting from the crystal as relaxed in r²SCAN", "program": "VASP 6.6.1", "run_in": "r²SCAN", "by_quantity": ["Debye temperature, longitudinal speed of sound, transverse speed of sound: r²SCAN, from the elastic constants"], "in_general": "The elastic constants, from strained cells in the ground state's own method, give the speeds and the Debye temperature. Cahill's model gives the conductivity of a glass, and Slack's formula a rough one for the crystal, with no scattering calculated and the anharmonicity guessed from Poisson's ratio. In our test on 51 measured crystals, with r²SCAN's elastic constants, Slack's was typically off by a factor of 2.6, either way. The ground state's own program gives the stresses. Our own scripts fit the elastic constants to them, and apply the published formulas."}, "values": {"longitudinal_sound_speed_of_a_polycrystal_in_km/s": 7.5, "shear_sound_speed_of_a_polycrystal_in_km/s": 4.57, "Debye_mean_of_the_sound_speeds_in_km/s": 5.04, "highest_sound_speed_in_any_direction_in_km/s": 7.69, "lowest_sound_speed_in_any_direction_in_km/s": 4.24, "acoustic_impedance_of_a_polycrystal_in_MRayl": 24.6, "Debye_temperature_from_the_elastic_constants_in_K": 583, "least_lattice_thermal_conductivity_at_300_K_by_Cahill's_model_in_W/(m_K)": 1.14, "lattice_thermal_conductivity_at_300_K_by_Slack's_formula_in_W/(m_K)": null}, "structure": {"origin_choice": 2, "cell": {"a": 14.64}, "sites": [["La", "8a", 0.125, 0.125, 0.125], ["Ti", "16d", 0.5, 0.5, 0.5], ["Al", "16c", 0, 0, 0], ["Al", "48f", 0.4873, 0.125, 0.125], ["Al", "96g", 0.0589, 0.0589, 0.3262]], "relaxed_in": "r²SCAN", "starting_structure": "a measured one from the Crystallography Open Database"}, "notes_on_the_results": {"notes": ["Sound, from the elastic constants by VASP's r²SCAN: in a polycrystal 7.50 km/s lengthwise and 4.57 in shear, from a bulk modulus of 93.0 GPa, a shear modulus of 68.5 GPa and a density of 3.28 g/cm³. Its acoustic impedance is 24.6 MRayl.", "The three waves' speeds in km/s are 7.24, 4.80 and 4.80 along a. Over all directions they range from 4.24 to 7.69.", "Debye temperature: 583 K, from a mean speed of 5.04 km/s, which is over the single crystal's directions and weights the slowest waves most.", "Cahill's model gives 1.14 W/(m K) at 300 K for the conductivity that its lattice would have as a glass, which is roughly the least that it could have.", "In r²SCAN it is a metal, whose electrons carry and scatter heat, so Slack's estimate is left out."]}, "run_times": {"this_calculation": ["The learned potential PET-OMat, finite-difference Hessian to precondition DFT's relaxation, 2 runs (46 atoms): 12 to 14 s each on 4 vCPUs (AMD EPYC).", "VASP, r²SCAN relaxation in a fixed cell for the elastic constants, 2 runs (46 atoms, 6×6×6 k-mesh, 3 steps): 62 to 68 min each on 32 vCPUs (AMD EPYC).", "Together these used 70 vCPU-hours."]}}